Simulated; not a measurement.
{"formula": "Rb2AgCrS4", "space_group": "Fddd", "property": "effective masses", "method": {"name": "r²SCAN+rVV10 without spin–orbit coupling or phonons, as the bare bands' conductivity masses, averaged over each edge's carriers at 300 K", "program": "The DFT code and BoltzTraP2 26.3.1"}, "notes": ["A carrier's mass is the harmonic mean over directions.", "The distance to the next band is the least at one k-point, among the states within 0.1 eV of the edge.", "The masses are averaged over magnetic domains.", "The moments are held in their order, which a real crystal may have lost at 300 K. Another order, even of nearly the same energy, can halve or double a heavy mass.", "Values are capped at 50 mₑ. A heavier mass is only rough, and the interpolation's noise can make it far too light.", "The remaining notes are on the crystal's structure and ground state.", "r²SCAN+rVV10 can choose the wrong magnetic order, or give one to a crystal that really has none."], "caution": "Some of these results are doubtful; see the notes after them.", "structure": {"origin_choice": 2, "cell": {"a": 5.888, "b": 13.019, "c": 22.726}, "sites": [["Rb", "16g", 0.125, 0.125, 0.4441], ["Ag", "8a", 0.125, 0.125, 0.125], ["Cr", "8b", 0.125, 0.125, 0.625], ["S", "32h", 0.077, 0.2772, 0.9301]], "relaxed_in": "r²SCAN+rVV10", "starting_structure": "a calculated one, made by putting other elements into a structure from the Materials Project or the Crystallography Open Database and relaxing it with the learned potential PET-OMat"}, "values": {"electron_mass_mₑ": 11, "electron_masses_by_direction_mₑ": {"along a": 6.1, "along c": 11, "along b": "over 50"}, "electron_density_of_states_mass_mₑ": 7.3, "effective_density_of_conduction_states_at_300_K_per_cm3": 4.9e+20, "distance_to_the_next_conduction_band_of_its_spin_eV": 0.0, "hole_mass_mₑ": 3.0, "hole_masses_by_direction_mₑ": {"along a": 1.0, "along b": "over 50", "along c": "over 50"}, "hole_density_of_states_mass_mₑ": 6.5, "effective_density_of_valence_states_at_300_K_per_cm3": 4.2e+20, "distance_to_the_next_valence_band_of_its_spin_eV": 0.0}, "ground_state": {"method": "r²SCAN+rVV10", "program": "dft", "energy_above_hull_meV_per_atom": 70, "magnetic_order": "antiferromagnetic", "kind_of_order_is_decided_in_this_method": false}, "notes_on_the_results": {"notes": ["Electrons: 6.14 mₑ along a, 10.6 along c and 110 along b, with a harmonic mean of 11.3. Their density-of-states mass, with all bands and valleys, is 7.26 mₑ. At the edge's own wavevector, the next band of its spin lies 0.09 eV higher. Among the states within 0.1 eV of the edge, that vertical distance falls to zero.", "Holes: 1.03 mₑ along a, 79 along b and 160 along c, with a harmonic mean of 3.04. Their density-of-states mass, with all bands and valleys, is 6.53 mₑ. At the edge's own wavevector, the next band of its spin lies 0.01 eV lower. Among the states within 0.1 eV of the edge, that vertical distance falls to zero.", "The gap of these bands, 0.15 eV, is well under HSE06's, 1.29, but HSE06 can overstate the gaps of such compounds, so either may be the nearer.", "The real crystal may be a metal, without these band edges.", "The magnetic cell is twice as large as the crystal's primitive cell. That folds the bands, so the next band can be the same one, brought from another wavevector.", "The remaining notes are on the crystal's structure and ground state.", "The magnetic order is undecided, since the lowest states are too close to rank with confidence.", "Calculated moments can open a gap as narrow as this crystal's in one that is really a metal, as r²SCAN's do in TaSe₂, though a real gap may also be wider."], "on_the_method": {"known_error": "We have no test on magnets or on bands as narrow as its electrons' and holes', whose masses depend strongly on the functional, and whose real carriers often hop as small polarons."}}, "run_times": {"this_property": ["r²SCAN+rVV10 single point with band energies, 7 runs (32 atoms, 120 k-points, spin-polarised): from 1.9 min (bands at 34 k-points) to 9.6 min (bands at 160 k-points) on 16 vCPUs (Intel Xeon), summing to 43 min.", "BoltzTraP2, band interpolation and Boltzmann transport (32 atoms, 12 bands, 443 irreducible k-points): 4 s on 4 vCPUs (AMD EPYC).", "Together these used 11 vCPU-hours."]}}